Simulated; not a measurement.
{"formula": "AgHfVO5", "space_group": "C2/c", "property": "refractive index and optical absorption", "method": {"name": "r²SCAN by independent particles, moved to HSE06's gap, without excitons, local fields, phonons or spin–orbit coupling", "program": "dft", "known_error": "In our tests on 54 crystals with direct gaps over 1.2 eV, it missed the refractive index measured below the gap by 3% on average, while Abbe numbers were about a quarter too high, and absorption near the edge was often only half the measured."}, "notes": ["The onsets share the error of HSE06's gap. In our tests on 25 oxides of early transition metals to which it gave 2 to 4 eV, HSE06 missed the measured gap, mostly an edge of absorption, by 0.4 eV on average, and was usually too wide.", "The remaining notes are on the crystal's structure and ground state.", "r²SCAN puts Cu's and Ag's filled d levels too high, so such a compound's gap is typically 0.8 to 1.5 eV too narrow, and can close."], "caution": "Some of these results are doubtful; see the notes after them.", "values": {"refractive_index_at_long_wavelengths": 2.08, "electronic_permittivity": 4.33, "refractive_index_at_589_nm": 2.15, "refractive_index_at_589_nm_by_polarisation": {"nearly perpendicular to the bc plane": 2.1, "along b": 2.16, "at 5° from c": 2.19}, "birefringence_at_long_wavelengths": 0.077, "birefringence_at_589_nm": 0.094, "abbe_number": 19, "onset_of_direct_absorption_at_1_per_μm_eV": 3.7, "onset_above_band_gap_eV": 0.23, "onset_of_direct_absorption_at_10_per_μm_eV": 3.8, "direct_absorption_at_589_nm_per_μm": 0, "efficiency_of_an_ideal_solar_cell_0.5_μm_thick_by_direct_absorption_percent": 0.6}, "structure": {"cell": {"a": 7.378, "b": 8.883, "c": 7.685, "beta": 115.1}, "sites": [["Ag", "4e", 0, 0.3214, 0.25], ["Hf", "4a", 0, 0, 0], ["V", "4e", 0, 0.6659, 0.25], ["O", "4e", 0, 0.0713, 0.25], ["O", "8f", 0.0748, 0.2202, 0.6141], ["O", "8f", 0.1947, 0.4461, 0.8965]], "relaxed_in": "r²SCAN", "starting_structure": "a calculated one from the Alexandria database"}, "ground_state": {"method": "r²SCAN", "program": "dft", "energy_above_hull_meV_per_atom": 33, "magnetic_order": "none"}, "notes_on_the_results": {"notes": ["Every transition is moved up by 1.19 eV, which makes the least direct gap 3.58 eV, as in HSE06. The band gap in HSE06 is 3.48 eV, and without phonons nothing is absorbed between the two.", "The transition across r²SCAN's least direct gap, at Γ, is weak: its Kane energy 2|p|²/m is 0.03 eV, as a mean over polarisations. The first transition at that point whose mean Kane energy is 1 eV or more lies 1.84 eV higher.", "The polarisations' onsets lie close together: their spread, from where one reaches 1 per μm to where all do, is 0.04 eV.", "Up to 11 eV, the mean ε₂, smoothed, has peaks of 2.5 at 4.1 eV, 4.3 at 6.3 eV and 5.7 at 8.5 eV.", "Spin–orbit coupling, which is left out, narrows the least direct gap by 0.05 eV, and may move the onsets by as much."]}, "run_times": {"this_property": ["HSE06 single point with band energies (16 atoms, 45 k-points, bands at 7 k-points): 38 s on 16 vCPUs (AMD EPYC).", "r²SCAN single point with independent-particle optics, 2 runs (16 atoms, 100 k-points): 39 s (1 k-point for the optics, 44 empty bands) and 9.1 min (69 empty bands) on 4 vCPUs (AMD EPYC).", "Together these used 49 vCPU-minutes."]}}